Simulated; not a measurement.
{"formula": "InSiSe3", "space_group": "P-31m", "property": "point defect", "of": {"defect": "S on Se's site"}, "method": {"name": "HSE06 supercell at one k-point, with the atoms held where r²SCAN+rVV10 left them after a search in PBEsol, and corrected for its size", "program": "VASP 6.6.1, with our DFT code for the band gap and the permittivities, and pydefect 0.10.1 for the correction", "known_error": "This sort of defect wasn't checked systematically, but donors' levels deeper than 0.1 eV were 0.3 eV from measured ones on average, and anion vacancies' 0.5 eV."}, "notes": ["Charges from +2 to −2 were calculated, in a supercell of 60 atoms whose images lie 11.3 Å apart. There, at one mean-value k-point, away from Γ, VASP relaxed 13 defect structures with PBEsol, and then, with r²SCAN+rVV10, the best at each charge that the defect held. A relaxation stops, often at its first step in the second functional, once it is predicted to gain under 4 meV more in the first or 8 meV in the second, and that gain is counted. One that runs out of steps may have up to 50 meV left. The size correction (after Kumagai and Oba) uses a static permittivity of 6.4 to 16.7 by axis.", "VASP then ran HSE06 on one of the defect's structures and on the perfect cell, with the atoms held. Those are the states that were stable in r²SCAN or might become so, and the hybrid hasn't tested any other charge. The valence-band top is the perfect cell's highest level, moved by r²SCAN's step from its k-point to the true top, and the gap of 1.6 eV is HSE06's by our DFT code.", "An electron that might trap itself beside it wasn't sought. Only the nearest neighbours are listed, so longer bonds may be left out.", "The remaining notes are on the crystal's structure and ground state.", "The gap in r²SCAN+rVV10 is typically 20 to 30% too narrow, by our tests."], "values": {"host_band_gap_eV": 1.64, "stable_charges": [0], "transition_levels": []}, "structure": {"cell": {"a": 6.519, "c": 6.788}, "sites": [["In", "2c", "1/3", "2/3", 0], ["Si", "2e", 0, 0, 0.1677], ["Se", "6k", 0.3362, 0, 0.2608]], "relaxed_in": "r²SCAN+rVV10", "starting_structure": "a calculated one, made by putting other elements into a structure from the Materials Project or the Crystallography Open Database and relaxing it with the learned potential PET-OMat"}, "ground_state": {"method": "r²SCAN+rVV10", "program": "our DFT code", "energy_above_hull_meV_per_atom": 0, "magnetic_order": "none"}, "notes_on_the_results": {"notes": ["The defect is neutral at every Fermi level, with no level found in the gap. No positive state was found to be stable in the gap. No negative state was found to be stable in the gap.", "Counting from the valence-band top, the study from r²SCAN+rVV10's energies, in the same gap, has no level in the gap.", "At a charge of 0, it has 1 Si at 2.14 Å, where Se had 1 Si at 2.28 Å."]}, "run_times": {"this_property": ["Our DFT code, r²SCAN single point, 2 runs (10 atoms): 7 s (4×4×4 k-mesh) and 15 s (192 k-points) on 4 vCPUs (Intel Xeon).", "Our DFT code, r²SCAN single point with band energies, 4 runs (10 atoms): from 7 s (4×4×4 k-mesh, bands at 15 k-points) to 13 s (4×4×4 k-mesh, bands at 55 k-points) on 4 vCPUs, summing to 40 s.", "Our DFT code, HSE06 single point with band energies (10 atoms, 4×4×4 k-mesh, bands at 3 k-points): 64 s on 16 vCPUs (AMD EPYC).", "Our DFT code, r²SCAN DFPT Γ-point phonons, permittivity and Born charges with their ground state (10 atoms, 4×4×4 k-mesh, 6×6×6 k-mesh for the density and further k-points of its own for the field's response): 80 s on 16 vCPUs (AMD EPYC).", "pydefect, finite-size charge corrections, 13 runs: 2 to 4 s each on 4 vCPUs, summing to 35 s.", "Its runs, timed or not, include those on the perfect crystal, and the semilocal search for the defect's structures."]}}